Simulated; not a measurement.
{"material": "amorphous Ta₆₅Ir₂₁Si₁₄", "nominal_atomic_percent": {"Ir": 21.0, "Si": 14.0, "Ta": 65.0}, "how_its_cells_were_made": "The learned potential PET-MAD-S 1.6 cooled 6 melts of about 100 atoms (starting temperature 3300 to 3600 K) at 36 to 40 K/ps, with its pressure corrected to DFT's, to 45% of their starting temperature, and then to 300 K in a few ps. VASP, in r²SCAN at one k-point, without spin, then relaxed each glass's atoms and volume at 0 K. So fast a quench leaves more disorder than a real glass has, and the composition may really crystallise or unmix.", "cells": 6, "density": {"method": "The volume that VASP's r²SCAN gave after the learned potential's quench.", "known_error": "Against 31 measured amorphous metals it was 3% high on average, and its root-mean-square error in a change was 9%.", "g_per_cm3": 15.9}, "resistivity": {"method": "Calculated by the Kubo–Greenwood formula, in r²SCAN without spin, by our plane-wave PAW DFT code, at 500 eV on a shifted 3×3×3 mesh. The formula's delta function is broadened to a half-width of 0.1 eV at 1/e of its height. The cells' conductivities are averaged over the axes and then over the cells. The structure is VASP's relaxed one, with no thermal motion, so the temperature enters only by the Fermi function. Spin–orbit coupling, localisation beyond the cell, and a real sample's impurities, voids and surfaces are left out.", "known_error": "It narrowly missed our bar on 93 measured amorphous metals with under 40% of Mn, Fe and Co. It was about 10% low on average, and the root-mean-square error of the logarithm was 26% (32% among films), against 53% for one constant. By a split made afterwards, the 71 that are based on transition metals give 21% against 28%, with 83% of clearly different pairs in the right order, where our bar is 85%. All ten that measure over 300 µΩ cm came out at 0.4 to 0.7 of that. Only one of the 93 held nitrogen, and none was a boride or phosphide of an early transition metal.", "numerical_tests": "In tests on other cells, a 4×4×4 mesh moved seven resistivities by −2 to +7%. In PBEsol, 200 atoms moved three glasses' by about 1%, and raised a better conductor's by 19%. Our own sum on VASP's matrix elements agreed within 3% in three cells, in r²SCAN and PBEsol.", "cautions": ["Some of these results are doubtful; see the notes after them."], "at_300_k_microohm_cm": 186.0, "its_standard_error_over_the_cells": 2.0, "by_cell_microohm_cm": {"1": 195.0, "2": 184.0, "3": 185.0, "4": 180.0, "5": 181.0, "6": 192.0}, "at_other_broadenings_microohm_cm": {"0.05 eV": 193.0, "0.2 eV": 182.0, "0.4 eV": 172.0}, "notes_on_the_results": {"cautions": ["In cell 6, the program found no broadening at which the conductivity is level at 300 K.", "Among the checked alloys that were calculated at 100 to 200 µΩ cm, one constant did as well as this method (22%), so a small difference from another such alloy may not be real."]}}, "thermal_conductivity": {"method": "The electrons' part is from the same Kubo–Greenwood sums, in r²SCAN without spin, by our plane-wave PAW DFT code. The vibrations' part is by the harmonic theory of Allen and Feldman, in r²SCAN without spin, by our plane-wave PAW DFT code. That relaxed the atoms of cells 1 and 2 again, and found the force constants by perturbation theory, at 500 eV and Γ with the levels smeared by 0.2 eV. They were interpolated to 4×4×4 wavevectors, and the theory's delta function was given a standard deviation of 0.43 to 0.44 meV. The structure is frozen at every temperature. Anharmonicity and the long free paths of sound waves are left out.", "known_error": "It failed our check on 17 totals from laboratories, with a root-mean-square error of the logarithm of 44%, against 42% for a guess from one resistivity for all. Without one paper's three Fe–Sn films, whose values are indirect, those are 27 and 39%. By a split made afterwards, the seven non-magnetic ones, all bulk glasses of Zr or Pd, give 9 and 15%, but are too few to judge by. The electrons' part has the resistivity's error. In five non-magnetic glasses the vibrations' part was 0.4 to 0.8 of what the measured total leaves after the Wiedemann–Franz law. Only room temperature was compared.", "cautions": ["Some of these results are doubtful; see the notes after them."], "total_at_300_k_w_per_m_k": 4.41, "electrons_part_at_300_k_w_per_m_k": 3.92, "their_lorenz_number_v2_per_k2": 2.43e-08, "vibrations_part_at_300_k_w_per_m_k": 0.49, "total_by_temperature_w_per_m_k": {"100 K": 1.74, "150 K": 2.43, "200 K": 3.09, "250 K": 3.75, "300 K": 4.41, "400 K": 5.75, "500 K": 7.11, "600 K": 8.49}, "notes_on_the_results": {"cautions": ["In cell 1, some interpolated modes away from Γ are imaginary, and are left out."]}}, "thermopower": {"method": "The same Kubo–Greenwood sums, in r²SCAN without spin, by our plane-wave PAW DFT code.", "known_error": "It isn't converged in the mesh or the broadening, and halving or doubling that flipped its sign in about a third of 270 alloys. In three papers' nine glasses, eight of them based on Ca or Ga, its sign was right, and its root-mean-square error was 4 µV/K, against 6 for guessing zero. It didn't follow their changes with composition.", "at_300_k_microvolt_per_k": 1.8, "its_standard_error_over_the_cells": 1.0, "at_other_broadenings_microvolt_per_k": {"0.05 eV": 1.4, "0.2 eV": 2.0}}, "density_of_states": {"method": "Our sums over the same levels, in r²SCAN without spin, by our plane-wave PAW DFT code, each broadened by exp(−x²/s²) with s = 0.15 eV, and counting both spins.", "known_error": "It wasn't checked against measurements. A measured Sommerfeld coefficient is larger than the bare one, by the electrons' coupling to vibrations and spins.", "at_the_fermi_level_per_ev_and_atom": 0.63, "bare_sommerfeld_coefficient_mj_per_k2_and_mole_of_atoms": 1.5, "by_depth_below_the_fermi_level_per_ev_and_atom": {"0.5 eV": 0.78, "1 eV": 0.87, "1.5 eV": 0.94, "2 eV": 0.93, "2.5 eV": 0.89, "3 eV": 0.9, "3.5 eV": 0.9, "4 eV": 0.9, "4.5 eV": 0.86, "5 eV": 0.77, "5.5 eV": 0.67, "6 eV": 0.45, "6.5 eV": 0.3, "7 eV": 0.21, "7.5 eV": 0.1, "8 eV": 0.06}}, "thermodynamics": {"method": "Our harmonic sums over the modes of cells 1 and 2, in r²SCAN without spin, by our plane-wave PAW DFT code, at constant volume and with no part for electrons or spins.", "known_error": "They weren't checked against measurements. They leave out anharmonicity, expansion, the glass transition and the configurational entropy.", "heat_capacity_j_per_g_k": {"100 K": 0.106, "150 K": 0.126, "200 K": 0.136, "250 K": 0.142, "300 K": 0.145, "400 K": 0.149, "500 K": 0.151, "600 K": 0.152}, "vibrational_entropy_at_300_k_j_per_k_and_mole_of_atoms": 37.3, "zero_point_energy_mev_per_atom": 28.8}, "run_times": ["r²SCAN ground state and Kubo–Greenwood sums in our DFT code, 6 runs (100 atoms): 308 to 364 s each on 16 vCPUs (AMD EPYC).", "r²SCAN relaxation, perturbation theory and Allen–Feldman sums in our DFT code, 2 runs (100 atoms): 709 to 842 s each on 16 vCPUs (AMD EPYC)."]}